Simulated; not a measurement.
{"formula": "SrBi6O4(PO4)4", "space_group": "P-1", "property": "point defect", "of": {"defect": "Bi vacancy", "site": ["Bi", "2i", 0.3322, 0.1262, 0.5102]}, "method": {"name": "HSE06 supercell at one k-point, with the atoms held where r²SCAN left them after a search in PBEsol, and corrected for its size", "program": "VASP 6.6.1, with our DFT code for the band gap and the permittivities, and pydefect 0.10.1 for the correction", "known_error": "This sort of defect wasn't checked systematically, but donors' levels deeper than 0.1 eV were 0.3 eV from measured ones on average, and anion vacancies' 0.5 eV."}, "notes": ["At a charge of −1 or above, the vacancy's holes can bond the anions around it in many ways. So further starting structures brought those anions together, or moved one towards the empty site. The most promising new structures, if any, were also relaxed in r²SCAN, and count where it finds them clearly lower. A still lower one isn't ruled out.", "Each charge's spin was chosen at a k-point that splits degenerate levels, and in PBEsol unless another came close there, so a higher one may be the true one. Only the nearest neighbours are listed, so longer bonds may be left out.", "The remaining notes are on the crystal's structure and ground state.", "With spin–orbit coupling a gap in r²SCAN is usually too narrow, so it needn't be nearer the real one than the gap without."], "caution": "Some of these results are doubtful; see the notes after them.", "structure": {"cell": {"a": 6.979, "b": 7.625, "c": 9.215, "alpha": 107.25, "beta": 93.22, "gamma": 112.18}, "sites": [["Sr", "1a", 0, 0, 0], ["Bi", "2i", 0.1941, 0.6954, 0.6731], ["Bi", "2i", 0.3322, 0.1262, 0.5102], ["Bi", "2i", 0.4352, 0.7892, 0.0837], ["P", "2i", 0.0475, 0.2684, 0.7581], ["P", "2i", 0.3456, 0.3982, 0.2576], ["O", "2i", 0.0477, 0.7891, 0.4142], ["O", "2i", 0.1228, 0.8269, 0.1556], ["O", "2i", 0.1288, 0.261, 0.2782], ["O", "2i", 0.1493, 0.5005, 0.8333], ["O", "2i", 0.2123, 0.1779, 0.76], ["O", "2i", 0.3226, 0.9057, 0.9011], ["O", "2i", 0.353, 0.3261, 0.0844], ["O", "2i", 0.3737, 0.6196, 0.314], ["O", "2i", 0.4449, 0.9702, 0.6343], ["O", "2i", 0.4805, 0.6218, 0.6457]], "relaxed_in": "r²SCAN", "starting_structure": "a measured one from the Crystallography Open Database"}, "values": {"host_band_gap_eV": 4.93, "stable_charges": [2, 1, -3], "transition_levels": [{"charges": "+2/+1", "above_valence_band_eV": 0.39, "below_conduction_band_eV": 4.54}, {"charges": "+1/-3", "above_valence_band_eV": 1.48, "below_conduction_band_eV": 3.45}]}, "ground_state": {"method": "r²SCAN", "program": "our DFT code", "energy_above_hull_meV_per_atom": 0, "magnetic_order": "none"}, "notes_on_the_results": {"notes": ["Charges from +3 to −3 were calculated, in a supercell of 93 atoms whose images lie 10.1 Å apart. There, at one mean-value k-point, away from Γ, VASP relaxed 68 defect structures with PBEsol, and then, with r²SCAN, the best at each charge that the defect held. A relaxation stops, often at its first step in the second functional, once it is predicted to gain under 4 meV more in the first or 8 meV in the second, and that gain is counted. One that runs out of steps may have up to 50 meV left. The size correction (after Kumagai and Oba) uses a static permittivity of 17 to 58 by axis. Of three sites it is on the one that is lowest at a charge of −3, by 0.24 and 0.91 eV in PBEsol. Its other charges were started only there, and on another site its levels may differ.", "VASP then ran HSE06 on seven of the defect's structures and on the perfect cell, with the atoms held. Those are the states that were stable in r²SCAN or might become so, and the hybrid hasn't tested any other charge. The valence-band top is the perfect cell's highest level, moved by r²SCAN's step from its k-point to the true top, and the gap of 4.9 eV is HSE06's by our DFT code. These values leave out spin–orbit coupling, which narrows the ground state's gap by 0.55 eV.", "As the Fermi level rises through the gap, the defect's charge goes from +2 to +1, then −3. (+2/+1) lies 0.39 eV above the valence-band top and 4.54 eV below the conduction-band bottom. (+1/−3) lies 1.48 eV above the valence-band top and 3.45 eV below the conduction-band bottom. It takes more than one electron at once (negative U), and there the charge 0 lies 0.56 eV higher, −1 lies 0.88 eV higher and −2 lies 0.77 eV higher.", "Counting from the valence-band top, the study from r²SCAN's energies, in the same gap, has (+2/+1) at 0.57 eV; (+1/−3) at 1.40 eV.", "At a charge of −3, its 5 nearest O (at first 2.18 to 2.47 Å away) move by 0.1 to 0.3 Å outwards. At a charge of +1, with two unpaired electrons and 97% of the atoms' spin on two O, one O atom nearby moves 1.2 Å towards the site, and then has 1 O at 1.23 Å, while one other O atom moves 0.8 Å towards the site. At a charge of +2, with one unpaired electron and 94% of the atoms' spin on three O, one O atom nearby moves 2.3 Å, into the empty site, and then has 1 O at 1.20 Å, while one other O atom moves 1.4 Å towards the site.", "At a charge of +1, HSE06 leaves a force of 1.5 eV/Å, net of any in the perfect cell, on an atom, so that state might gain up to some tenths of an eV by relaxing.", "In the study in r²SCAN, the last hole at a charge of +2 is bound hardly more deeply, if at all, than one that traps itself in the perfect crystal, which gains 0.52 eV with its self-interaction avoided. So it may belong or pass to the host, and that charge may not be stable. In such a compound of Bi, HSE06's gap may be too wide as well as too narrow, and the levels' depths err with it.", "The remaining notes are on the crystal's structure and ground state.", "Without spin–orbit coupling, a wide gap in r²SCAN of an oxide of Bi is typically within about 10% of the measured edge of absorption."]}, "run_times": {"this_property": ["Our DFT code, r²SCAN single point (31 atoms, 24 k-points): 7 s on 16 vCPUs (AMD EPYC).", "Our DFT code, HSE06 single point with band energies (31 atoms, 18 k-points, bands at 4 k-points): 3.6 min on 16 vCPUs (AMD EPYC).", "Our DFT code, r²SCAN single point with band energies (31 atoms, 60 k-points, bands at 4 k-points): 19 s on 16 vCPUs (AMD EPYC).", "Our DFT code, r²SCAN DFPT Γ-point phonons, permittivity and Born charges with their ground state (31 atoms, 24 k-points, further k-points of its own for the field's response): 2.0 min on 16 vCPUs (AMD EPYC).", "pydefect, finite-size charge corrections, 91 runs: 2 to 6 s each on 4 vCPUs, summing to 4.5 min.", "Its runs, timed or not, include those on the perfect crystal, and the semilocal search for the defect's structures."]}}